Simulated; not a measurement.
{"material": "amorphous Si₇₆Al₂₄ oxynitride with 57% N", "nominal_atomic_percent": {"Al": 9.74, "N": 33.86, "O": 25.54, "Si": 30.86}, "how_its_cells_were_made": "The learned potential PET-MAD-S 1.6 cooled 6 melts of about 100 atoms (starting temperature 3900 to 4200 K) at 86 to 93 K/ps, with its pressure corrected to DFT's, to 45% of their starting temperature, and then to 300 K in a few ps. VASP, in r²SCAN+rVV10 without spin, then relaxed each glass's atoms and volume at 0 K. Springs kept the hot anions from pairing. So fast a quench leaves more disorder than a real glass has, and the composition may really crystallise or unmix.", "cells": 6, "density": {"method": "The volume that VASP's r²SCAN+rVV10 gave after the learned potential's quench.", "known_error": "It was 4% from the measured density (root mean square) in 45 oxide glasses and dense films.", "g_per_cm3": 2.9}, "thermal_conductivity": {"method": "Calculated by the harmonic theory of Allen and Feldman, in r²SCAN+rVV10 without spin, by our plane-wave PAW DFT code. That relaxed each cell's atoms again at its volume, to 0.003 eV/Å, and found its force constants by perturbation theory, at 500 eV and Γ. They were interpolated to 4×4×4 wavevectors, with the long-ranged forces of the Born charges. A mode's diffusivity sums its couplings to the others by the heat flux, and we gave that sum's delta function a Gaussian's standard deviation of 1.7 to 1.8 meV, which is four spacings of the lower half of the modes. The modes have Bose–Einstein statistics, and the structure is frozen at every temperature. Anharmonicity, the long free paths of sound waves, any electrons' heat and a film's interfaces are left out.", "known_error": "It usually reads low, and it failed its check on films. For about 55 bulk oxide glasses at room temperature, it gave a median 0.8 of the measured value, and 0.65 to 1.1 for eight in ten. About a quarter of those were measured as diffusivities, which we multiplied by our own heat capacities. For 19 oxide and nitride films the median was 0.8 too, but that range was 0.5 to 1.6, and it predicted the changes between one laboratory's films no better than assuming none. In–Zn and In–Ga–Zn oxides read 0.45 to 0.75, and no oxide of Hf or Zr could be checked. Other temperatures are nearly unchecked, and the cold values can be much lower still, as Si₃N₄'s was at 100 K.", "numerical_tests": "In tests on three to fourteen oxide cells each, other k-points, a higher cutoff or HSE06 moved the value at 300 K by under 2%. Twice the atoms moved Al₂O₃'s by 2%, and SiO₂'s by −1 ± 8%. VASP's force constants, with our own sum, agreed within 3% in two cells.", "cautions": ["Some of these results are doubtful; see the notes after them."], "at_300_k_w_per_m_k": 1.24, "its_standard_error_over_the_cells": 0.03, "by_cell_at_300_k_w_per_m_k": {"1": 1.25, "2": 1.26, "3": 1.21, "4": 1.13, "5": 1.35, "6": 1.26}, "thermal_diffusivity_at_300_k_mm2_per_s": 0.599, "by_temperature_w_per_m_k": {"100 K": 0.477, "150 K": 0.754, "200 K": 0.966, "250 K": 1.12, "300 K": 1.24, "400 K": 1.4, "500 K": 1.5, "600 K": 1.56}, "notes_on_the_results": {"cautions": ["In every cell, halving or doubling the Gaussian changes the value at 100 K by 11 to 15%."]}}, "minimum_thermal_conductivity": {"method": "Cahill and Pohl's formula, for comparison, with the speeds of sound from Voigt's averages of VASP's r²SCAN+rVV10 elastic constants. For those a learned potential proposed how the ions follow a strain.", "known_error": "For about 75 oxides and nitrides, the value at 300 K was a median 1.0 times the measured one, and 0.7 to 1.6 for eight in ten. Such cells' Young's moduli average about a fifth under the measured ones, so the speeds are probably a tenth low.", "longitudinal_and_transverse_speeds_km_per_s": [8.77, 5.04], "at_300_k_w_per_m_k": 1.5, "at_high_temperature_w_per_m_k": 2.1}, "thermodynamics": {"method": "Our harmonic sums over the same r²SCAN+rVV10 modes of our DFT code, at constant volume.", "known_error": "They weren't checked against measurements. They leave out anharmonicity, expansion, the glass transition and the configurational entropy.", "heat_capacity_j_per_g_k": {"100 K": 0.192, "150 K": 0.349, "200 K": 0.491, "250 K": 0.613, "300 K": 0.716, "400 K": 0.87, "500 K": 0.971, "600 K": 1.04}, "vibrational_entropy_at_300_k_j_per_k_and_mole_of_atoms": 11.4, "zero_point_energy_mev_per_atom": 106.0}, "vibrations": {"method": "Our sums over the same harmonic r²SCAN+rVV10 modes and Allen–Feldman diffusivities of our DFT code, with the cells pooled. A participation ratio is 1 where all atoms share a mode's energy equally.", "known_error": "They weren't checked against measurements. In four cells of various glasses, VASP's wavenumbers agreed within about 5 cm⁻¹ (root mean square). So small a cell describes the lowest band poorly, and overstates a localised mode's participation ratio.", "columns": ["per cent of the modes", "their mean diffusivity in mm²/s", "per cent of the conductivity at 300 K", "their mean participation ratio at Γ", "per cent of the infrared intensity at Γ, by the Born charges of every cell"], "by_wavenumber_per_cm": {"0 to 100": [1.4, 2.093, 8.2, 0.21, 0.1], "100 to 200": [9.0, 0.86, 21.4, 0.44, 0.8], "200 to 300": [12.8, 0.695, 22.7, 0.46, 1.8], "300 to 400": [13.6, 0.63, 19.7, 0.48, 4.1], "400 to 500": [11.7, 0.513, 12.1, 0.48, 7.2], "500 to 600": [8.6, 0.441, 6.3, 0.43, 6.5], "600 to 700": [8.5, 0.35, 4.1, 0.38, 8.1], "700 to 800": [8.4, 0.221, 2.0, 0.29, 14.3], "800 to 900": [7.7, 0.205, 1.3, 0.22, 19.3], "900 to 1000": [7.1, 0.222, 1.0, 0.18, 18.7], "1000 to 1100": [6.8, 0.248, 0.8, 0.18, 12.7], "1100 to 1200": [3.7, 0.232, 0.3, 0.1, 5.1], "1200 to 1300": [0.9, 0.081, 0.0, 0.04, 1.2]}}, "dielectric_response": {"method": "Perturbation theory in r²SCAN+rVV10 by our DFT code, on a shifted 2×2×2 mesh, with the ions' part from the harmonic modes at Γ. One soft mode can dominate that part in a cell, so these are medians over every cell.", "known_error": "These weren't themselves checked against measurements. In 356 oxide cells both constants were a median 2% above those of a method in VASP, whose static constant erred by about 25% against measured oxides. That one was 1.6 to 1.8 times too high for five of nine films with much La or Zr, and only 0.4 to 0.6 of the four highest measured constants, those of Nb₂O₅, SrTa₂O₆, LaLuO₃ and a bismuth borate.", "electronic_dielectric_constant": 3.36, "static_dielectric_constant": 7.35, "mean_born_charges_e": {"Al": 2.81, "N": -2.28, "O": -1.93, "Si": 3.2}}, "run_times": ["r²SCAN+rVV10 relaxation, perturbation theory with a field and Allen–Feldman sums in our DFT code, 6 runs (96 to 101 atoms): 347 to 473 s each on 16 vCPUs (AMD EPYC)."]}